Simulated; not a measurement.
{"material": "P6/mmm LaZn₅(10-10) on Pnma IrGe(101)", "family": "joints between two conductors", "design": {"substrate": "IrGe", "film": "LaZn5", "fit": 1}, "method": "One abrupt interface between two stoichiometric slabs in vacuum, at 0 K, with the film strained to the substrate. Indices are on the axes of each space group's standard setting. Each crystal was relaxed beforehand in r²SCAN+rVV10 in VASP. The learned potential PET-MAD ranked its faces and endings, and with D3 chose the arrangement, and but for magnetic metals and some other magnets set the film's thinning and inner displacements and each slab's far face, which DFT holds as they are. r²SCAN+rVV10 in our DFT code (PAW, 480 eV, dipole correction) relaxed up to 6 Å on each side of the interface, and the same atoms of each slab alone, for up to three pairs of endings. The values are those of the pair with the highest work of separation less the cost of its two cuts, which is the potential's less what the bare slabs gain in DFT.", "check_against_measurements": {"summary": "The works were compared with published values for 30 pairs. The 6 pairs of solid elements, whose values rest on estimated surface energies, were 0.27 J/m² off (root mean square), but the 24 of a metal on a carbide, nitride or boride, mostly measured as liquid drops and then raised by 28% (the median by which the solid metals' calculated surface energies exceed their liquids' measured surface tensions), were 1.3 J/m² too high on average, and their differences hardly beat predicting none (1.15 against 1.26 J/m²). The work functions of 41 faces, nearly all of elements, were 0.31 eV off, and 0.11 eV too low on average. Works between other compounds, and the distance, are unchecked. About a fifth of the library was added after this comparison: most of its magnets, ordered alloys and semimetals, every crystal of over 24 atoms, and those with Pr, Nd or a noble gas.", "properties": {"work of separation": {"bar": "missed, with an error in a change of 1.18 J/m², against a bar of 0.45 and 1.44 for predicting no change", "least_change_taken_as_resolved": "1.45 J/m²"}, "contact potential": {"bar": "missed, with an error in a change of 0.41 eV, against a bar of 0.30 and 0.82 for predicting no change", "least_change_taken_as_resolved": "0.45 eV"}}}, "warnings": ["Nothing tests how far the two crystals would react in time, or whether this interface could be grown. Other faces, endings or oxygen contents can give very different values."], "caution": "Some of these results are doubtful; see the notes after them.", "substrate": {"formula": "IrGe", "space_group": "Pnma", "lattice_lengths_A": [5.56, 3.551, 6.255], "face": "(101)", "cells_in_the_ending": 1, "outer_planes_before_relaxing": "Ge, Ir₂Ge at 0.7 Å, Ir₂Ge at 2.5 Å", "on_the_relaxed_bare_face": "each element's outermost atom lies at a depth of 0.0 Å for Ge and 0.6 Å for Ir", "bare_work_function_eV": 5.02}, "film": {"formula": "LaZn5", "space_group": "P6/mmm", "lattice_lengths_A": [5.41, 5.41, 4.183], "face": "(10-10)", "cells_in_the_ending": 1, "outer_planes_before_relaxing": "Zn, LaZn at 1.6 Å", "on_the_relaxed_bare_face": "each element's outermost atom lies at a depth of 0.0 Å for Zn and 1.9 Å for La", "note": "The lattice lengths are the unstrained crystal's, and the bare levels the strained film's.", "bare_work_function_eV": 3.96}, "fit": "4 cells of LaZn₅(10-10) on 3 of IrGe(101), with [0001] along [10-1], in 89.1 Å² and 144 atoms; the film is strained by +0.0% and −1.6% in the plane and +0.8% along its normal", "values": {"work_of_separation_J_per_m2": 3.13, "shortest_distance_across_A": 2.44, "contact_potential_eV": -1.06}, "standard_errors": {}, "definitions": {"work_of_separation_J_per_m2": "The energy to part the interface into two relaxed slabs, with the film still strained.", "shortest_distance_across_A": "The shortest distance between an atom of the substrate and one of the film.", "contact_potential_eV": "The film's work function less the substrate's, on the bare faces that join."}, "search": ["the learned potential PET-MAD, with D3's dispersion, relaxed 30 placings of 3 pairs of endings, and has a work of separation of 3.10 J/m² for this one", "IrGe ends, before relaxing and in one cell of its face, in Ge, Ir₂Ge at 0.7 Å, Ir₂Ge at 2.5 Å", "LaZn₅ ends, before relaxing and in one cell of its face, in Zn, LaZn at 1.6 Å"], "other_endings": ["in the same DFT with LaZn₅ ending in LaZn, Zn at 1.6 Å, Zn₂ at 2.3 Å, which ranks 0.30 J/m² behind: contact potential −1.93 eV and work of separation 2.68 J/m², with a bare work function of 3.10 eV for LaZn₅ and Zn–Ge nearest across (its joined cell's furthest atom, of Zn, moved 1.57 Å; less sure, for a rearranged joined cell and the start of a reaction or of mixing)", "in the same DFT with LaZn₅ ending in Zn, Zn₂ at 0.8 Å, Zn at 1.6 Å, which ranks 0.45 J/m² behind: contact potential −0.83 eV and work of separation 2.46 J/m², with a bare work function of 4.20 eV for LaZn₅ and Zn–Ir nearest across (its joined cell's furthest atom, of Zn, moved 1.43 Å; less sure, for a rearranged joined cell)"], "bonding": "shortest distance across 2.44 Å (Zn–Ge, the film's atom first); contacts within 1.17 times their covalent radii and 0.7 Å of both atoms' shortest: Zn–Ge 10.1 per nm² at 2.44–2.74 Å, Zn–Ir 13.5 per nm² at 2.53–3.06 Å, La–Ir 4.5 per nm² at 2.90–3.20 Å, La–Ge 4.5 per nm² at 3.06–3.28 Å", "structure": {"cell_A": [[0.0, 8.368, 0.0], [-10.652, 0.0, 0.0], [0.0, 0.0, 38.4]], "symbols": "Ge Ge Ir Ir Ir Ir Ge Ge Ge Ge Ir Ir Ir Ir Ge Ge Ge Ge Ir Ir Ir Ir Ge Ge Ge Ge Ir Ir Ir Ir Ge Ge Ge Ge Ir Ir Ir Ir Ge Ge Ge Ge Ir Ir Ir Ir Ge Ge Ge Ge Ir Ir Ir Ir Ge Ge Ge Ge Ir Ir Ir Ir Ge Ge Ge Ge Ir Ir Ir Ir Ge Ge Zn Zn Zn La Zn Zn Zn Zn Zn La Zn Zn Zn Zn Zn La Zn Zn Zn Zn Zn La Zn Zn Zn Zn Zn La Zn Zn Zn Zn Zn La Zn Zn Zn Zn Zn La Zn Zn Zn Zn Zn La Zn Zn Zn Zn Zn La Zn Zn Zn Zn Zn La Zn Zn Zn Zn Zn La Zn Zn Zn Zn Zn La Zn Zn", "substrate_atoms": 72, "positions_from_the_learned_potential_A": [[-6.22, 4.12, 6.54], [-6.22, 0.56, 7.07], [-4.45, 2.37, 7.23], [-6.22, 6.48, 7.39], [-4.44, 8.37, 8.88], [-6.22, 4.11, 8.98], [-4.44, 5.87, 8.98], [-4.44, 2.38, 9.68], [-6.22, 0.28, 10.6], [-6.21, 5.19, 11.26], [-4.44, 6.91, 11.34], [-6.21, 2.7, 11.38], [-4.41, 4.68, 13.11], [-6.19, 0.47, 13.11], [-4.44, 2.21, 13.23], [-4.39, 7.1, 13.82], [-6.2, 5.0, 14.77], [-6.23, 1.56, 15.45], [-4.42, 3.25, 15.58], [-6.16, 7.44, 15.53], [-4.58, 0.94, 17.3], [-6.31, 5.16, 17.28], [-4.42, 6.79, 17.25], [-4.56, 3.4, 18.0], [-2.67, 4.12, 6.54], [-2.67, 0.56, 7.07], [-0.9, 2.37, 7.23], [-2.67, 6.48, 7.39], [-0.89, 8.37, 8.88], [-2.67, 4.11, 8.98], [-0.89, 5.87, 8.98], [-0.89, 2.38, 9.68], [-2.67, 0.28, 10.6], [-2.66, 5.19, 11.26], [-0.89, 6.91, 11.34], [-2.66, 2.7, 11.38], [-0.93, 4.66, 13.06], [-2.68, 0.48, 13.12], [-0.91, 2.19, 13.2], [-0.96, 7.08, 13.77], [-2.66, 4.98, 14.85], [-2.65, 1.52, 15.53], [-0.88, 3.28, 15.52], [-2.62, 7.41, 15.61], [-0.63, 0.92, 17.1], [-2.59, 5.05, 17.36], [-0.75, 6.85, 17.38], [-0.75, 3.31, 17.96], [-9.77, 4.12, 6.54], [-9.77, 0.56, 7.07], [-8.0, 2.37, 7.23], [-9.77, 6.48, 7.39], [-7.99, 8.37, 8.88], [-9.77, 4.11, 8.98], [-7.99, 5.87, 8.98], [-7.99, 2.38, 9.68], [-9.77, 0.28, 10.6], [-9.76, 5.19, 11.26], [-7.99, 6.91, 11.34], [-9.76, 2.7, 11.38], [-7.97, 4.68, 13.08], [-9.77, 0.48, 13.07], [-7.97, 2.2, 13.18], [-7.98, 7.12, 13.82], [-9.78, 4.99, 14.72], [-9.72, 1.6, 15.29], [-7.97, 3.29, 15.53], [-9.87, 7.42, 15.43], [-8.17, 0.98, 17.18], [-9.68, 5.1, 17.26], [-8.1, 6.92, 17.0], [-7.97, 3.3, 18.04], [-3.84, 3.55, 31.86], [-1.04, 3.55, 31.86], [-2.44, 1.46, 31.52], [-10.43, 1.46, 29.82], [-2.44, 3.55, 29.66], [-2.44, 1.46, 28.17], [-1.09, 3.55, 27.4], [-3.77, 3.55, 27.4], [-10.42, 1.46, 26.67], [-2.43, 1.46, 25.08], [-10.42, 3.55, 25.08], [-5.13, 1.47, 23.55], [-3.74, 3.48, 22.72], [-1.16, 3.66, 22.99], [-2.0, 2.01, 21.48], [-5.12, 1.47, 20.4], [-2.67, 3.76, 19.77], [-2.51, 1.03, 18.75], [-9.16, 3.55, 31.86], [-6.37, 3.55, 31.86], [-7.76, 1.46, 31.52], [-5.1, 1.46, 29.82], [-7.77, 3.55, 29.66], [-7.76, 1.46, 28.17], [-6.42, 3.55, 27.4], [-9.1, 3.55, 27.4], [-5.1, 1.46, 26.67], [-7.76, 1.46, 25.08], [-5.09, 3.55, 25.08], [-10.45, 1.47, 23.18], [-9.11, 3.52, 22.79], [-6.41, 3.54, 22.74], [-7.83, 1.41, 22.04], [-9.96, 1.08, 19.63], [-7.82, 3.41, 20.59], [-6.41, 7.98, 18.49], [-3.84, 7.73, 31.86], [-1.04, 7.73, 31.86], [-2.44, 5.64, 31.52], [-10.43, 5.64, 29.82], [-2.44, 7.74, 29.66], [-2.44, 5.64, 28.17], [-1.09, 7.74, 27.4], [-3.77, 7.74, 27.4], [-10.42, 5.65, 26.67], [-2.43, 5.64, 25.08], [-10.42, 7.74, 25.08], [-5.07, 5.59, 23.48], [-3.81, 7.77, 22.89], [-1.09, 7.71, 22.94], [-2.55, 5.66, 21.98], [-5.12, 5.55, 20.27], [-2.37, 8.09, 20.95], [-2.58, 6.69, 19.17], [-9.16, 7.73, 31.86], [-6.37, 7.73, 31.86], [-7.76, 5.64, 31.52], [-5.1, 5.64, 29.82], [-7.77, 7.74, 29.66], [-7.76, 5.64, 28.17], [-6.42, 7.74, 27.4], [-9.1, 7.74, 27.4], [-5.1, 5.65, 26.67], [-7.76, 5.64, 25.08], [-5.09, 7.74, 25.08], [-10.38, 5.64, 23.47], [-9.11, 7.7, 22.73], [-6.44, 7.68, 22.88], [-7.89, 5.57, 21.94], [-0.04, 5.31, 20.25], [-7.54, 7.69, 20.64], [-7.95, 5.66, 19.24]], "relaxed_positions_A": [[-6.22, 4.12, 6.54], [-6.22, 0.56, 7.07], [-4.45, 2.37, 7.23], [-6.22, 6.48, 7.39], [-4.44, 8.37, 8.88], [-6.22, 4.11, 8.98], [-4.44, 5.87, 8.98], [-4.44, 2.38, 9.68], [-6.22, 0.28, 10.6], [-6.21, 5.19, 11.26], [-4.44, 6.91, 11.34], [-6.21, 2.7, 11.38], [-4.4, 4.65, 13.14], [-6.18, 0.47, 13.1], [-4.42, 2.18, 13.23], [-4.43, 7.07, 13.84], [-6.22, 4.9, 14.76], [-6.21, 1.54, 15.47], [-4.37, 3.19, 15.63], [-6.26, 7.44, 15.52], [-4.48, 0.9, 17.39], [-6.32, 5.08, 17.26], [-4.52, 6.73, 17.07], [-4.46, 3.4, 18.07], [-2.67, 4.12, 6.54], [-2.67, 0.56, 7.07], [-0.9, 2.37, 7.23], [-2.67, 6.48, 7.39], [-0.89, 8.37, 8.88], [-2.67, 4.11, 8.98], [-0.89, 5.87, 8.98], [-0.89, 2.38, 9.68], [-2.67, 0.28, 10.6], [-2.66, 5.19, 11.26], [-0.89, 6.91, 11.34], [-2.66, 2.7, 11.38], [-0.95, 4.62, 13.07], [-2.69, 0.42, 13.12], [-0.92, 2.15, 13.18], [-0.93, 7.03, 13.77], [-2.65, 4.92, 14.85], [-2.64, 1.46, 15.5], [-0.9, 3.2, 15.56], [-2.61, 7.36, 15.61], [-0.61, 0.84, 17.25], [-2.64, 5.11, 17.4], [-0.68, 6.71, 17.19], [-0.87, 3.39, 17.98], [-9.77, 4.12, 6.54], [-9.77, 0.56, 7.07], [-8.0, 2.37, 7.23], [-9.77, 6.48, 7.39], [-7.99, 8.37, 8.88], [-9.77, 4.11, 8.98], [-7.99, 5.87, 8.98], [-7.99, 2.38, 9.68], [-9.77, 0.28, 10.6], [-9.76, 5.19, 11.26], [-7.99, 6.91, 11.34], [-9.76, 2.7, 11.38], [-7.97, 4.63, 13.05], [-9.78, 0.45, 13.06], [-7.98, 2.15, 13.19], [-7.98, 7.05, 13.77], [-9.78, 4.91, 14.7], [-9.78, 1.52, 15.32], [-8.01, 3.21, 15.52], [-9.8, 7.37, 15.42], [-8.22, 0.93, 17.19], [-9.62, 4.95, 17.31], [-8.14, 6.85, 17.09], [-7.87, 3.2, 18.03], [-3.82, 3.62, 31.89], [-1.02, 3.62, 31.89], [-2.42, 1.53, 31.55], [-10.4, 1.53, 29.85], [-2.42, 3.62, 29.69], [-2.42, 1.53, 28.2], [-1.07, 3.63, 27.44], [-3.75, 3.62, 27.43], [-10.4, 1.53, 26.7], [-2.41, 1.53, 25.11], [-10.4, 3.62, 25.11], [-5.11, 1.54, 23.56], [-3.74, 3.56, 22.7], [-1.07, 3.65, 22.74], [-2.21, 1.64, 21.86], [-5.14, 1.51, 20.43], [-2.52, 3.73, 20.14], [-2.45, 1.48, 18.97], [-9.14, 3.62, 31.89], [-6.35, 3.62, 31.89], [-7.74, 1.53, 31.55], [-5.08, 1.53, 29.85], [-7.75, 3.62, 29.69], [-7.74, 1.53, 28.2], [-6.4, 3.63, 27.44], [-9.08, 3.62, 27.43], [-5.07, 1.53, 26.7], [-7.74, 1.53, 25.11], [-5.07, 3.62, 25.11], [-10.39, 1.54, 23.31], [-9.11, 3.61, 22.74], [-6.37, 3.63, 22.75], [-7.8, 1.48, 22.07], [-10.01, 1.44, 19.79], [-7.67, 3.5, 20.58], [-6.4, 8.0, 18.44], [-3.82, 7.81, 31.89], [-1.02, 7.81, 31.89], [-2.42, 5.71, 31.55], [-10.4, 5.72, 29.85], [-2.42, 7.81, 29.69], [-2.42, 5.72, 28.2], [-1.07, 7.81, 27.44], [-3.75, 7.81, 27.43], [-10.4, 5.72, 26.7], [-2.41, 5.71, 25.11], [-10.4, 7.81, 25.11], [-5.03, 5.67, 23.46], [-3.8, 7.85, 22.82], [-1.05, 7.81, 22.81], [-2.44, 5.66, 22.08], [-4.87, 5.76, 20.19], [-2.43, 7.85, 20.76], [-2.61, 7.54, 18.42], [-9.14, 7.81, 31.89], [-6.35, 7.81, 31.89], [-7.74, 5.71, 31.55], [-5.08, 5.72, 29.85], [-7.75, 7.81, 29.69], [-7.74, 5.72, 28.2], [-6.4, 7.81, 27.44], [-9.08, 7.81, 27.43], [-5.07, 5.72, 26.7], [-7.74, 5.71, 25.11], [-5.07, 7.81, 25.11], [-10.41, 5.69, 23.39], [-9.09, 7.76, 22.71], [-6.4, 7.74, 22.82], [-7.85, 5.66, 21.92], [-0.11, 5.74, 20.14], [-7.63, 7.78, 20.56], [-7.85, 5.6, 19.27]], "largest_force_eV_per_A": 0.044}, "notes_on_the_results": {"warnings": ["The joined cell has rearranged, moving an atom of Zn in LaZn₅ by 2.4 Å, and another search could end elsewhere.", "Alone, the slab of LaZn₅ has rearranged, moving an atom of Zn by 2.6 Å, much as in the joined cell. Its bare levels are that slab's, and the work is measured against it."]}, "run_times": ["structure search with the learned potential PET-MAD and D3 (144 atoms): 367 s on 16 vCPUs (AMD EPYC).", "r²SCAN+rVV10 relaxation of a slab in our DFT code, 7 runs (72 to 144 atoms): 91 to 758 s each on 16 vCPUs (AMD EPYC).", "r²SCAN+rVV10 single point of a slab in our DFT code, 3 runs (144 atoms): 171 to 615 s each on 60 vCPUs (AMD EPYC, Intel Xeon).", "r²SCAN+rVV10 single point of a slab in our DFT code, 4 runs (72 atoms): 78 to 216 s each on 16 vCPUs (AMD EPYC)."]}